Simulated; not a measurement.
{"formula": "V4Mn3Rh", "space_group": "P4/mmm", "property": "Bader charges", "method": {"name": "r²SCAN, with Bader's analysis of the density", "program": "our DFT code", "known_error": "In our tests on over 100 crystals, our DFT code's and VASP's mean charges of an element differed by 0.01 e in the median, and by about 0.3 e at most, in perchlorates, where our DFT code's match a calculation with all the electrons."}, "notes": ["Sites are numbered by element in the order of the structure's list, and are given only where an element's atoms differ by 0.05 e or more.", "A Bader charge is not an oxidation state: in a salt it's usually smaller, and in an alloy it also counts how the atoms share the space.", "Our own script averages the atoms' charges, and gives any maximum of the density on a bond between two like atoms of a non-metal or metalloid to those atoms.", "Electrons between the atoms, as in an electride, count as an atom's unless the density has a maximum there.", "The remaining notes are on the crystal's structure and ground state.", "r²SCAN can give a metal moments that are too large, or that the real one lacks, and can choose the wrong order.", "r²SCAN's large moments on V made several metals' volumes over 5% too large in our tests."], "values": {"mean_charges_e": {"V": 0.73, "Mn": -0.45, "Rh": -1.57}, "charges_of_unlike_sites_e": {"Mn1": -0.54, "Mn2": -0.3, "Mn3": -0.51}, "mean_basin_volumes_Å3": {"V": 11.2, "Mn": 14.6, "Rh": 19.8}}, "structure": {"cell": {"a": 4.238, "c": 6.044}, "sites": [["V", "4i", 0, 0.5, 0.2465], ["Mn", "1a", 0, 0, 0], ["Mn", "1b", 0, 0, 0.5], ["Mn", "1c", 0.5, 0.5, 0], ["Rh", "1d", 0.5, 0.5, 0.5]], "relaxed_in": "r²SCAN", "starting_structure": "a calculated one from the Alexandria database"}, "ground_state": {"method": "r²SCAN", "program": "our DFT code", "energy_above_hull_meV_per_atom": 57, "magnetic_order": "ferrimagnetic"}, "run_times": {"this_property": ["Our DFT code, r²SCAN single point with Bader charges (8 atoms, 810 k-points, spin-polarised): 99 s on 4 vCPUs (AMD EPYC)."]}}